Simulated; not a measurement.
{"material": "amorphous Nb₀.₆Si₀.₄O₂.₃ on GaN", "family": "amorphous insulators on GaN and silicon carbide", "design": {"channel": "GaN", "host": "Nb", "guest": "Si", "share": 0.4, "nitrogen": 0}, "what": "one periodic stack of amorphous Nb₀.₆Si₀.₄O₂.₃ and GaN(0001), with two interfaces", "formula": "Ga120Nb20H18N120O85Si13", "method": "Quenched from the melt with the learned potential PET-MAD, and partly relaxed in r²SCAN with the channel's inner planes held. The barriers use this stack's line-up, HSE06 edges for the channel, and dielectric-dependent PBE0 edges for the vibrating glass. The channel is two mirrored halves, whose backs are capped with hydrogen and face each other across a gap.", "check_against_measurements": {"summary": "Barriers for holes were compared with 18 photoemission values from three groups, mostly of simple oxides on GaN. A change of insulator within one group's values was 0.63 eV off, against 1.03 eV for predicting no change, but among the metal oxides alone it was hardly better than predicting no change. Barriers for electrons failed the same check (1.6 eV off, no better than no change), and oxynitrides, the interface's own dipole and the other properties are unchecked.", "properties": {"barrier for holes": {"bar": "missed, with an error in a change of 0.63 eV, where 0.5 was allowed and predicting no change gives 1.03", "least_change_taken_as_resolved": "0.65 eV"}}, "failed": {"barrier for electrons": "an error in a change of 1.63 eV, against a bar of 0.50 and 1.60 for predicting no change"}}, "known_limit": "Against 12 measured cases on GaN and SiC, ten of this method's conduction edges were within about 0.8 eV, as often high as low. MgO's was about 3 eV too low, and that of an oxide of Al and Ti 1.5 eV too high. So a change in the barrier for electrons between insulators was no better than predicting none.", "caveats": ["By our own rule, a cell is partly crystallised if its cations' strongest Bragg peak is over half a perfect crystal's. Glassy ones have 0.15 to 0.4 of it, and some lie between.", "The hybrid's gaps of these glasses can miss those of real films by about 2 eV either way. Silica's is 9.9 eV against a measured 8.9 (Afanas'ev and Stesmans, 2000), and MgO's barriers on GaN are 2.3 eV for holes and 0.1 for electrons, against a measured 1.2 and 2.8 (Supardan and colleagues, 2019)."], "quench_ps": 13.8, "partly_crystallised": false, "strongest_bragg_peak_of_the_cations": 0.214, "barriers_ev": {"electrons": 0.43, "holes": 2.555}, "r2scan_gap_at_one_k_point_ev": 1.852, "largest_force_left_ev_angstrom": 0.045, "structure_from_learned_potential": {"lattice_angstrom": [[9.567, 5.524, 0.0], [-9.567, 5.524, 0.0], [0.0, 0.0, 48.766]], "sites_fractional": [["Ga", 0.9957, 0.5002, 0.573], ["Ga", 0.1634, 0.8293, 0.5781], ["Ga", 0.9973, 0.0018, 0.5759], ["Ga", 0.1615, 0.3393, 0.5756], ["Ga", 0.3341, 0.6751, 0.5753], ["Ga", 0.328, 0.1688, 0.5747], ["Ga", 0.497, 0.5039, 0.5744], ["Ga", 0.6628, 0.837, 0.5753], ["Ga", 0.4982, 0.0066, 0.5772], ["Ga", 0.6645, 0.3379, 0.5736], ["Ga", 0.8319, 0.6691, 0.5751], ["Ga", 0.8251, 0.1692, 0.5764], ["N", 0.1646, 0.6675, 0.5616], ["N", 0.3274, 0.0003, 0.5638], ["N", 0.1608, 0.1706, 0.5626], ["N", 0.3299, 0.5046, 0.5624], ["N", 0.501, 0.8418, 0.5622], ["N", 0.4947, 0.3359, 0.5619], ["N", 0.6636, 0.6692, 0.5623], ["N", 0.831, 0.0036, 0.5629], ["N", 0.6621, 0.1692, 0.5609], ["N", 0.831, 0.5052, 0.5613], ["N", 0.0013, 0.836, 0.563], ["N", 0.9943, 0.3301, 0.5616], ["Ga", 0.1667, 0.6673, 0.5222], ["Ga", 0.3326, 0.9992, 0.5232], ["Ga", 0.1654, 0.1672, 0.5224], ["Ga", 0.3325, 0.5008, 0.5223], ["Ga", 0.5006, 0.8352, 0.5224], ["Ga", 0.4992, 0.3334, 0.522], ["Ga", 0.6665, 0.6672, 0.5222], ["Ga", 0.8332, 0.001, 0.5228], ["Ga", 0.6661, 0.1662, 0.522], ["Ga", 0.833, 0.5008, 0.5217], ["Ga", 0.0013, 0.8339, 0.5229], ["Ga", 0.9989, 0.3318, 0.5221], ["N", 0.0, 0.5, 0.509], ["N", 0.1667, 0.8333, 0.509], ["N", 0.0, 0.0, 0.509], ["N", 0.1667, 0.3333, 0.509], ["N", 0.3333, 0.6667, 0.509], ["N", 0.3333, 0.1667, 0.509], ["N", 0.5, 0.5, 0.509], ["N", 0.6667, 0.8333, 0.509], ["N", 0.5, 0.0, 0.509], ["N", 0.6667, 0.3333, 0.509], ["N", 0.8333, 0.6667, 0.509], ["N", 0.8333, 0.1667, 0.509], ["Ga", 0.0, 0.5, 0.4688], ["Ga", 0.1667, 0.8333, 0.4688], ["Ga", 0.0, 0.0, 0.4688], ["Ga", 0.1667, 0.3333, 0.4688], ["Ga", 0.3333, 0.6667, 0.4688], ["Ga", 0.3333, 0.1667, 0.4688], ["Ga", 0.5, 0.5, 0.4688], ["Ga", 0.6667, 0.8333, 0.4688], ["Ga", 0.5, 0.0, 0.4688], ["Ga", 0.6667, 0.3333, 0.4688], ["Ga", 0.8333, 0.6667, 0.4688], ["Ga", 0.8333, 0.1667, 0.4688], ["N", 0.1667, 0.6667, 0.4557], ["N", 0.3333, 1.0, 0.4557], ["N", 0.1667, 0.1667, 0.4557], ["N", 0.3333, 0.5, 0.4557], ["N", 0.5, 0.8333, 0.4557], ["N", 0.5, 0.3333, 0.4557], ["N", 0.6667, 0.6667, 0.4557], ["N", 0.8333, 1.0, 0.4557], ["N", 0.6667, 0.1667, 0.4557], ["N", 0.8333, 0.5, 0.4557], ["N", 0.0, 0.8333, 0.4557], ["N", 1.0, 0.3333, 0.4557], ["Ga", 0.1667, 0.6667, 0.4156], ["Ga", 0.3333, 1.0, 0.4156], ["Ga", 0.1667, 0.1667, 0.4156], ["Ga", 0.3333, 0.5, 0.4156], ["Ga", 0.5, 0.8333, 0.4156], ["Ga", 0.5, 0.3333, 0.4156], ["Ga", 0.6667, 0.6667, 0.4156], ["Ga", 0.8333, 1.0, 0.4156], ["Ga", 0.6667, 0.1667, 0.4156], ["Ga", 0.8333, 0.5, 0.4156], ["Ga", 0.0, 0.8333, 0.4156], ["Ga", 1.0, 0.3333, 0.4156], ["N", 0.0, 0.5, 0.4025], ["N", 0.1667, 0.8333, 0.4025], ["N", 0.0, 0.0, 0.4025], ["N", 0.1667, 0.3333, 0.4025], ["N", 0.3333, 0.6667, 0.4025], ["N", 0.3333, 0.1667, 0.4025], ["N", 0.5, 0.5, 0.4025], ["N", 0.6667, 0.8333, 0.4025], ["N", 0.5, 0.0, 0.4025], ["N", 0.6667, 0.3333, 0.4025], ["N", 0.8333, 0.6667, 0.4025], ["N", 0.8333, 0.1667, 0.4025], ["Ga", 0.0, 0.5, 0.3623], ["Ga", 0.1667, 0.8333, 0.3623], ["Ga", 0.0, 0.0, 0.3623], ["Ga", 0.1667, 0.3333, 0.3623], ["Ga", 0.3333, 0.6667, 0.3623], ["Ga", 0.3333, 0.1667, 0.3623], ["Ga", 0.5, 0.5, 0.3623], ["Ga", 0.6667, 0.8333, 0.3623], ["Ga", 0.5, 0.0, 0.3623], ["Ga", 0.6667, 0.3333, 0.3623], ["Ga", 0.8333, 0.6667, 0.3623], ["Ga", 0.8333, 0.1667, 0.3623], ["N", 0.1667, 0.6667, 0.3492], ["N", 0.3333, 1.0, 0.3492], ["N", 0.1667, 0.1667, 0.3492], ["N", 0.3333, 0.5, 0.3492], ["N", 0.5, 0.8333, 0.3492], ["N", 0.5, 0.3333, 0.3492], ["N", 0.6667, 0.6667, 0.3492], ["N", 0.8333, 1.0, 0.3492], ["N", 0.6667, 0.1667, 0.3492], ["N", 0.8333, 0.5, 0.3492], ["N", 0.0, 0.8333, 0.3492], ["N", 1.0, 0.3333, 0.3492], ["H", 0.3333, 1.0, 0.3283], ["H", 0.1667, 0.1667, 0.3283], ["H", 0.3333, 0.5, 0.3283], ["H", 0.5, 0.8333, 0.3283], ["H", 0.6667, 0.6667, 0.3283], ["H", 0.6667, 0.1667, 0.3283], ["H", 0.8333, 0.5, 0.3283], ["H", 0.0, 0.8333, 0.3283], ["H", 1.0, 0.3333, 0.3283], ["Ga", 0.0047, 0.5027, 0.0017], ["Ga", 0.1671, 0.8355, 0.0013], ["Ga", 0.0026, 0.0002, 0.0017], ["Ga", 0.1658, 0.3317, 0.9997], ["Ga", 0.3351, 0.6701, 0.0003], ["Ga", 0.3412, 0.1704, 0.9991], ["Ga", 0.5023, 0.4993, 0.9993], ["Ga", 0.665, 0.8296, 0.9998], ["Ga", 0.4978, 0.0009, 0.9999], ["Ga", 0.6713, 0.3368, 0.0033], ["Ga", 0.8314, 0.6672, 0.9996], ["Ga", 0.8336, 0.1684, 0.9997], ["N", 0.1699, 0.671, 0.0138], ["N", 0.3337, 0.0028, 0.0138], ["N", 0.1732, 0.1697, 0.0127], ["N", 0.3332, 0.4995, 0.0117], ["N", 0.5031, 0.8373, 0.0134], ["N", 0.5016, 0.3348, 0.0141], ["N", 0.6655, 0.6654, 0.0139], ["N", 0.8324, 0.9997, 0.0121], ["N", 0.6667, 0.1653, 0.0132], ["N", 0.8393, 0.5059, 0.0137], ["N", 0.9983, 0.8315, 0.0134], ["N", 0.001, 0.3317, 0.0141], ["Ga", 0.1674, 0.6674, 0.0535], ["Ga", 0.3337, 0.0008, 0.0533], ["Ga", 0.1686, 0.1679, 0.053], ["Ga", 0.3337, 0.5, 0.0525], ["Ga", 0.5007, 0.8341, 0.0531], ["Ga", 0.4992, 0.3332, 0.0535], ["Ga", 0.6663, 0.6662, 0.0532], ["Ga", 0.8325, 0.9998, 0.0528], ["Ga", 0.6666, 0.1656, 0.0533], ["Ga", 0.8347, 0.5017, 0.0536], ["Ga", 0.9993, 0.8325, 0.0533], ["Ga", 0.0004, 0.3327, 0.0535], ["N", 0.0, 0.5, 0.0664], ["N", 0.1667, 0.8333, 0.0664], ["N", 0.0, 0.0, 0.0664], ["N", 0.1667, 0.3333, 0.0664], ["N", 0.3333, 0.6667, 0.0664], ["N", 0.3333, 0.1667, 0.0664], ["N", 0.5, 0.5, 0.0664], ["N", 0.6667, 0.8333, 0.0664], ["N", 0.5, 0.0, 0.0664], ["N", 0.6667, 0.3333, 0.0664], ["N", 0.8333, 0.6667, 0.0664], ["N", 0.8333, 0.1667, 0.0664], ["Ga", 0.0, 0.5, 0.1065], ["Ga", 0.1667, 0.8333, 0.1065], ["Ga", 0.0, 0.0, 0.1065], ["Ga", 0.1667, 0.3333, 0.1065], ["Ga", 0.3333, 0.6667, 0.1065], ["Ga", 0.3333, 0.1667, 0.1065], ["Ga", 0.5, 0.5, 0.1065], ["Ga", 0.6667, 0.8333, 0.1065], ["Ga", 0.5, 0.0, 0.1065], ["Ga", 0.6667, 0.3333, 0.1065], ["Ga", 0.8333, 0.6667, 0.1065], ["Ga", 0.8333, 0.1667, 0.1065], ["N", 0.1667, 0.6667, 0.1196], ["N", 0.3333, 1.0, 0.1196], ["N", 0.1667, 0.1667, 0.1196], ["N", 0.3333, 0.5, 0.1196], ["N", 0.5, 0.8333, 0.1196], ["N", 0.5, 0.3333, 0.1196], ["N", 0.6667, 0.6667, 0.1196], ["N", 0.8333, 1.0, 0.1196], ["N", 0.6667, 0.1667, 0.1196], ["N", 0.8333, 0.5, 0.1196], ["N", 0.0, 0.8333, 0.1196], ["N", 1.0, 0.3333, 0.1196], ["Ga", 0.1667, 0.6667, 0.1598], ["Ga", 0.3333, 1.0, 0.1598], ["Ga", 0.1667, 0.1667, 0.1598], ["Ga", 0.3333, 0.5, 0.1598], ["Ga", 0.5, 0.8333, 0.1598], ["Ga", 0.5, 0.3333, 0.1598], ["Ga", 0.6667, 0.6667, 0.1598], ["Ga", 0.8333, 1.0, 0.1598], ["Ga", 0.6667, 0.1667, 0.1598], ["Ga", 0.8333, 0.5, 0.1598], ["Ga", 0.0, 0.8333, 0.1598], ["Ga", 1.0, 0.3333, 0.1598], ["N", 0.0, 0.5, 0.1729], ["N", 0.1667, 0.8333, 0.1729], ["N", 0.0, 0.0, 0.1729], ["N", 0.1667, 0.3333, 0.1729], ["N", 0.3333, 0.6667, 0.1729], ["N", 0.3333, 0.1667, 0.1729], ["N", 0.5, 0.5, 0.1729], ["N", 0.6667, 0.8333, 0.1729], ["N", 0.5, 0.0, 0.1729], ["N", 0.6667, 0.3333, 0.1729], ["N", 0.8333, 0.6667, 0.1729], ["N", 0.8333, 0.1667, 0.1729], ["Ga", 0.0, 0.5, 0.213], ["Ga", 0.1667, 0.8333, 0.213], ["Ga", 0.0, 0.0, 0.213], ["Ga", 0.1667, 0.3333, 0.213], ["Ga", 0.3333, 0.6667, 0.213], ["Ga", 0.3333, 0.1667, 0.213], ["Ga", 0.5, 0.5, 0.213], ["Ga", 0.6667, 0.8333, 0.213], ["Ga", 0.5, 0.0, 0.213], ["Ga", 0.6667, 0.3333, 0.213], ["Ga", 0.8333, 0.6667, 0.213], ["Ga", 0.8333, 0.1667, 0.213], ["N", 0.1667, 0.6667, 0.2262], ["N", 0.3333, 1.0, 0.2262], ["N", 0.1667, 0.1667, 0.2262], ["N", 0.3333, 0.5, 0.2262], ["N", 0.5, 0.8333, 0.2262], ["N", 0.5, 0.3333, 0.2262], ["N", 0.6667, 0.6667, 0.2262], ["N", 0.8333, 1.0, 0.2262], ["N", 0.6667, 0.1667, 0.2262], ["N", 0.8333, 0.5, 0.2262], ["N", 0.0, 0.8333, 0.2262], ["N", 1.0, 0.3333, 0.2262], ["H", 0.3333, 1.0, 0.2471], ["H", 0.1667, 0.1667, 0.2471], ["H", 0.3333, 0.5, 0.2471], ["H", 0.5, 0.8333, 0.2471], ["H", 0.6667, 0.6667, 0.2471], ["H", 0.6667, 0.1667, 0.2471], ["H", 0.8333, 0.5, 0.2471], ["H", 0.0, 0.8333, 0.2471], ["H", 1.0, 0.3333, 0.2471], ["O", 0.6639, 0.3315, 0.6106], ["Si", 0.079, 0.6325, 0.7848], ["O", 0.1398, 0.7763, 0.8016], ["O", 0.9851, 0.4687, 0.6092], ["O", 0.5183, 0.4846, 0.9618], ["O", 0.1277, 0.3074, 0.9603], ["O", 0.8276, 0.6907, 0.6125], ["Nb", 0.5596, 0.3147, 0.9381], ["O", 0.4665, 0.6325, 0.7658], ["Si", 0.6586, 0.1929, 0.6224], ["O", 0.4956, 0.878, 0.792], ["O", 0.6361, 0.7905, 0.9624], ["Nb", 0.4781, 0.9368, 0.8408], ["O", 0.5963, 0.3335, 0.7004], ["O", 0.4697, 0.9941, 0.9622], ["O", 0.2058, 0.5922, 0.7892], ["O", 0.9341, 0.0643, 0.8448], ["Nb", 0.3128, 0.9774, 0.9394], ["O", 0.0667, 0.9556, 0.8172], ["Si", 0.4644, 0.5251, 0.7428], ["O", 0.294, 0.1975, 0.6115], ["O", 0.0163, 0.2959, 0.7061], ["O", 0.0028, 0.9365, 0.7119], ["Nb", 0.2329, 0.9791, 0.799], ["O", 0.9747, 0.3364, 0.9197], ["Nb", 0.2419, 0.1976, 0.7564], ["O", 0.4308, 0.1625, 0.9093], ["O", 0.8015, 0.6757, 0.9623], ["O", 0.7865, 0.1689, 0.6134], ["O", 0.868, 0.9831, 0.6661], ["O", 0.4681, 0.9006, 0.7044], ["Nb", 0.6561, 0.6481, 0.9394], ["O", 0.3597, 0.7208, 0.6114], ["O", 0.9383, 0.0804, 0.9164], ["O", 0.1775, 0.026, 0.919], ["O", 0.3306, 0.8408, 0.6579], ["O", 0.6361, 0.1806, 0.7903], ["O", 0.6776, 0.8314, 0.6135], ["O", 0.0726, 0.6813, 0.7535], ["O", 0.3415, 0.8496, 0.9198], ["O", 0.3429, 0.5016, 0.7201], ["Si", 0.5332, 0.2391, 0.673], ["Nb", 0.4818, 0.8106, 0.9367], ["O", 0.9217, 0.8315, 0.8618], ["O", 0.507, 0.6817, 0.9185], ["O", 0.6903, 0.877, 0.7155], ["Si", 0.7665, 0.763, 0.875], ["O", 0.6178, 0.0251, 0.7483], ["Nb", 0.7864, 0.1658, 0.9165], ["O", 0.7331, 0.4176, 0.7539], ["O", 0.6816, 0.3562, 0.9663], ["O", 0.4771, 0.967, 0.875], ["O", 0.4147, 0.3699, 0.755], ["O", 0.1632, 0.069, 0.8642], ["Nb", 0.2043, 0.3354, 0.7035], ["Si", 0.6227, 0.9778, 0.7173], ["O", 0.1682, 0.3731, 0.6154], ["O", 0.4251, 0.3261, 0.8571], ["Si", 0.5337, 0.0254, 0.7752], ["Nb", 0.3446, 0.3475, 0.6331], ["O", 0.5126, 0.0547, 0.6139], ["Nb", 0.8291, 0.8635, 0.6939], ["O", 0.1262, 0.2604, 0.7555], ["O", 0.2461, 0.3611, 0.667], ["O", 0.8572, 0.2108, 0.9623], ["O", 0.0265, 0.0195, 0.9649], ["O", 0.6677, 0.6192, 0.8566], ["O", 0.1684, 0.5844, 0.647], ["Nb", 0.7305, 0.4897, 0.7215], ["O", 0.607, 0.4677, 0.917], ["O", 0.4688, 0.4938, 0.6127], ["O", 0.1668, 0.7974, 0.615], ["O", 0.7256, 0.1202, 0.7007], ["O", 0.6552, 0.9864, 0.9276], ["O", 0.7765, 0.7225, 0.6682], ["O", 0.9764, 0.9787, 0.6137], ["O", 0.7091, 0.8706, 0.8696], ["O", 0.6756, 0.0234, 0.8334], ["O", 0.2761, 0.1695, 0.7934], ["Nb", 0.8235, 0.8333, 0.6311], ["O", 0.8839, 0.6798, 0.7197], ["O", 0.0392, 0.4953, 0.9655], ["O", 0.9681, 0.3286, 0.6535], ["O", 0.8633, 0.4401, 0.6996], ["O", 0.3873, 0.7389, 0.8355], ["Si", 0.0751, 0.4392, 0.6304], ["O", 0.9259, 0.5035, 0.7951], ["Nb", 0.0938, 0.1287, 0.9344], ["Si", 0.2547, 0.7393, 0.6316], ["O", 0.4448, 0.5466, 0.8184], ["O", 0.7694, 0.7333, 0.9069], ["O", 0.3765, 0.1794, 0.9604], ["O", 0.6116, 0.5711, 0.7276], ["O", 0.1392, 0.9679, 0.7577], ["Nb", 0.7236, 0.3796, 0.7972], ["O", 0.1792, 0.8659, 0.9637], ["O", 0.6822, 0.3803, 0.8339], ["O", 0.797, 0.1447, 0.8784], ["O", 0.4132, 0.0847, 0.6818], ["O", 0.2128, 0.8573, 0.7048], ["Si", 0.0061, 0.3514, 0.9519], ["O", 0.6147, 0.4685, 0.7956], ["O", 0.3649, 0.0126, 0.8265], ["O", 0.2496, 0.2838, 0.9079], ["O", 0.6618, 0.227, 0.6572], ["O", 0.3834, 0.0115, 0.7707], ["O", 0.2436, 0.2004, 0.7138], ["Nb", 0.0735, 0.8252, 0.7299], ["Si", 0.7827, 0.0283, 0.8567], ["Nb", 0.5547, 0.4703, 0.834], ["O", 0.359, 0.6988, 0.9637], ["Nb", 0.3114, 0.1951, 0.8863], ["O", 0.4663, 0.3156, 0.6558], ["Si", 0.0195, 0.9799, 0.8466], ["Nb", 0.3952, 0.6709, 0.7993], ["O", 0.6823, 0.2526, 0.92], ["Si", 0.357, 0.9205, 0.686], ["Nb", 0.867, 0.2903, 0.6857]]}, "structure_after_r2scan": {"lattice_angstrom": [[9.567, 5.524, 0.0], [-9.567, 5.524, 0.0], [0.0, 0.0, 48.766]], "sites_fractional": [["Ga", 0.9977, 0.4959, 0.5733], ["Ga", 0.1649, 0.8243, 0.578], ["Ga", 0.999, 0.9983, 0.5756], ["Ga", 0.1637, 0.3355, 0.5755], ["Ga", 0.3354, 0.6706, 0.5747], ["Ga", 0.3292, 0.164, 0.574], ["Ga", 0.4978, 0.4989, 0.5748], ["Ga", 0.6646, 0.8336, 0.5754], ["Ga", 0.5001, 0.0031, 0.5766], ["Ga", 0.6665, 0.3339, 0.5739], ["Ga", 0.8335, 0.6662, 0.5747], ["Ga", 0.8277, 0.1651, 0.5756], ["N", 0.1656, 0.6633, 0.5614], ["N", 0.3287, 0.9958, 0.5636], ["N", 0.1627, 0.1676, 0.5624], ["N", 0.3321, 0.5006, 0.5624], ["N", 0.5027, 0.8384, 0.5622], ["N", 0.4967, 0.3321, 0.5621], ["N", 0.6641, 0.6652, 0.5625], ["N", 0.8325, 0.9994, 0.5627], ["N", 0.6643, 0.1663, 0.5607], ["N", 0.833, 0.5016, 0.5616], ["N", 0.0034, 0.8329, 0.5629], ["N", 0.9969, 0.327, 0.5614], ["Ga", 0.1667, 0.6669, 0.5221], ["Ga", 0.3327, 0.9985, 0.5229], ["Ga", 0.1654, 0.1669, 0.5223], ["Ga", 0.3329, 0.5002, 0.5223], ["Ga", 0.501, 0.8349, 0.5223], ["Ga", 0.4998, 0.3333, 0.522], ["Ga", 0.6663, 0.6667, 0.5223], ["Ga", 0.8333, 0.0004, 0.5226], ["Ga", 0.6663, 0.1661, 0.5218], ["Ga", 0.8334, 0.5004, 0.5218], ["Ga", 0.0015, 0.8335, 0.5227], ["Ga", 0.9994, 0.3317, 0.5219], ["N", 0.0, 0.5, 0.509], ["N", 0.1667, 0.8333, 0.509], ["N", 0.0, 0.0, 0.509], ["N", 0.1667, 0.3333, 0.509], ["N", 0.3333, 0.6667, 0.509], ["N", 0.3333, 0.1667, 0.509], ["N", 0.5, 0.5, 0.509], ["N", 0.6667, 0.8333, 0.509], ["N", 0.5, 0.0, 0.509], ["N", 0.6667, 0.3333, 0.509], ["N", 0.8333, 0.6667, 0.509], ["N", 0.8333, 0.1667, 0.509], ["Ga", 0.0, 0.5, 0.4688], ["Ga", 0.1667, 0.8333, 0.4688], ["Ga", 0.0, 0.0, 0.4688], ["Ga", 0.1667, 0.3333, 0.4688], ["Ga", 0.3333, 0.6667, 0.4688], ["Ga", 0.3333, 0.1667, 0.4688], ["Ga", 0.5, 0.5, 0.4688], ["Ga", 0.6667, 0.8333, 0.4688], ["Ga", 0.5, 0.0, 0.4688], ["Ga", 0.6667, 0.3333, 0.4688], ["Ga", 0.8333, 0.6667, 0.4688], ["Ga", 0.8333, 0.1667, 0.4688], ["N", 0.1667, 0.6667, 0.4557], ["N", 0.3333, 1.0, 0.4557], ["N", 0.1667, 0.1667, 0.4557], ["N", 0.3333, 0.5, 0.4557], ["N", 0.5, 0.8333, 0.4557], ["N", 0.5, 0.3333, 0.4557], ["N", 0.6667, 0.6667, 0.4557], ["N", 0.8333, 1.0, 0.4557], ["N", 0.6667, 0.1667, 0.4557], ["N", 0.8333, 0.5, 0.4557], ["N", 0.0, 0.8333, 0.4557], ["N", 1.0, 0.3333, 0.4557], ["Ga", 0.1667, 0.6667, 0.4156], ["Ga", 0.3333, 1.0, 0.4156], ["Ga", 0.1667, 0.1667, 0.4156], ["Ga", 0.3333, 0.5, 0.4156], ["Ga", 0.5, 0.8333, 0.4156], ["Ga", 0.5, 0.3333, 0.4156], ["Ga", 0.6667, 0.6667, 0.4156], ["Ga", 0.8333, 1.0, 0.4156], ["Ga", 0.6667, 0.1667, 0.4156], ["Ga", 0.8333, 0.5, 0.4156], ["Ga", 0.0, 0.8333, 0.4156], ["Ga", 1.0, 0.3333, 0.4156], ["N", 0.0, 0.5, 0.4025], ["N", 0.1667, 0.8333, 0.4025], ["N", 0.0, 0.0, 0.4025], ["N", 0.1667, 0.3333, 0.4025], ["N", 0.3333, 0.6667, 0.4025], ["N", 0.3333, 0.1667, 0.4025], ["N", 0.5, 0.5, 0.4025], ["N", 0.6667, 0.8333, 0.4025], ["N", 0.5, 0.0, 0.4025], ["N", 0.6667, 0.3333, 0.4025], ["N", 0.8333, 0.6667, 0.4025], ["N", 0.8333, 0.1667, 0.4025], ["Ga", 0.0, 0.5, 0.3623], ["Ga", 0.1667, 0.8333, 0.3623], ["Ga", 0.0, 0.0, 0.3623], ["Ga", 0.1667, 0.3333, 0.3623], ["Ga", 0.3333, 0.6667, 0.3623], ["Ga", 0.3333, 0.1667, 0.3623], ["Ga", 0.5, 0.5, 0.3623], ["Ga", 0.6667, 0.8333, 0.3623], ["Ga", 0.5, 0.0, 0.3623], ["Ga", 0.6667, 0.3333, 0.3623], ["Ga", 0.8333, 0.6667, 0.3623], ["Ga", 0.8333, 0.1667, 0.3623], ["N", 0.1667, 0.6667, 0.3492], ["N", 0.3333, 1.0, 0.3492], ["N", 0.1667, 0.1667, 0.3492], ["N", 0.3333, 0.5, 0.3492], ["N", 0.5, 0.8333, 0.3492], ["N", 0.5, 0.3333, 0.3492], ["N", 0.6667, 0.6667, 0.3492], ["N", 0.8333, 1.0, 0.3492], ["N", 0.6667, 0.1667, 0.3492], ["N", 0.8333, 0.5, 0.3492], ["N", 0.0, 0.8333, 0.3492], ["N", 1.0, 0.3333, 0.3492], ["H", 0.3333, 1.0, 0.3283], ["H", 0.1667, 0.1667, 0.3283], ["H", 0.3333, 0.5, 0.3283], ["H", 0.5, 0.8333, 0.3283], ["H", 0.6667, 0.6667, 0.3283], ["H", 0.6667, 0.1667, 0.3283], ["H", 0.8333, 0.5, 0.3283], ["H", 0.0, 0.8333, 0.3283], ["H", 1.0, 0.3333, 0.3283], ["Ga", 0.0048, 0.5017, 0.0011], ["Ga", 0.1663, 0.8345, 0.0017], ["Ga", 0.0037, 0.0008, 0.0015], ["Ga", 0.1667, 0.3313, 0.9998], ["Ga", 0.3353, 0.6698, 0.0001], ["Ga", 0.3432, 0.17, 0.9983], ["Ga", 0.5006, 0.5011, 0.0005], ["Ga", 0.6651, 0.8298, 0.9995], ["Ga", 0.4982, 0.0001, 0.9994], ["Ga", 0.6714, 0.3368, 0.003], ["Ga", 0.8304, 0.6667, 0.9998], ["Ga", 0.8337, 0.1679, 0.9994], ["N", 0.1696, 0.6698, 0.0136], ["N", 0.3345, 0.0025, 0.0134], ["N", 0.1751, 0.1697, 0.0125], ["N", 0.3313, 0.4997, 0.0124], ["N", 0.503, 0.837, 0.0132], ["N", 0.5018, 0.3351, 0.0137], ["N", 0.6658, 0.6667, 0.0142], ["N", 0.8335, 0.0, 0.0119], ["N", 0.6669, 0.1651, 0.0129], ["N", 0.8395, 0.5052, 0.0135], ["N", 0.998, 0.8317, 0.0134], ["N", 0.001, 0.3309, 0.0139], ["Ga", 0.1674, 0.6672, 0.0534], ["Ga", 0.334, 0.0011, 0.0532], ["Ga", 0.169, 0.1679, 0.0529], ["Ga", 0.3328, 0.4999, 0.0528], ["Ga", 0.5007, 0.8342, 0.053], ["Ga", 0.4992, 0.3332, 0.0534], ["Ga", 0.6666, 0.6668, 0.0535], ["Ga", 0.8326, 0.9998, 0.0527], ["Ga", 0.6666, 0.1654, 0.0531], ["Ga", 0.8348, 0.5017, 0.0535], ["Ga", 0.9992, 0.8325, 0.0534], ["Ga", 0.0001, 0.3327, 0.0534], ["N", 0.0, 0.5, 0.0664], ["N", 0.1667, 0.8333, 0.0664], ["N", 0.0, 0.0, 0.0664], ["N", 0.1667, 0.3333, 0.0664], ["N", 0.3333, 0.6667, 0.0664], ["N", 0.3333, 0.1667, 0.0664], ["N", 0.5, 0.5, 0.0664], ["N", 0.6667, 0.8333, 0.0664], ["N", 0.5, 0.0, 0.0664], ["N", 0.6667, 0.3333, 0.0664], ["N", 0.8333, 0.6667, 0.0664], ["N", 0.8333, 0.1667, 0.0664], ["Ga", 0.0, 0.5, 0.1065], ["Ga", 0.1667, 0.8333, 0.1065], ["Ga", 0.0, 0.0, 0.1065], ["Ga", 0.1667, 0.3333, 0.1065], ["Ga", 0.3333, 0.6667, 0.1065], ["Ga", 0.3333, 0.1667, 0.1065], ["Ga", 0.5, 0.5, 0.1065], ["Ga", 0.6667, 0.8333, 0.1065], ["Ga", 0.5, 0.0, 0.1065], ["Ga", 0.6667, 0.3333, 0.1065], ["Ga", 0.8333, 0.6667, 0.1065], ["Ga", 0.8333, 0.1667, 0.1065], ["N", 0.1667, 0.6667, 0.1196], ["N", 0.3333, 1.0, 0.1196], ["N", 0.1667, 0.1667, 0.1196], ["N", 0.3333, 0.5, 0.1196], ["N", 0.5, 0.8333, 0.1196], ["N", 0.5, 0.3333, 0.1196], ["N", 0.6667, 0.6667, 0.1196], ["N", 0.8333, 1.0, 0.1196], ["N", 0.6667, 0.1667, 0.1196], ["N", 0.8333, 0.5, 0.1196], ["N", 0.0, 0.8333, 0.1196], ["N", 1.0, 0.3333, 0.1196], ["Ga", 0.1667, 0.6667, 0.1598], ["Ga", 0.3333, 1.0, 0.1598], ["Ga", 0.1667, 0.1667, 0.1598], ["Ga", 0.3333, 0.5, 0.1598], ["Ga", 0.5, 0.8333, 0.1598], ["Ga", 0.5, 0.3333, 0.1598], ["Ga", 0.6667, 0.6667, 0.1598], ["Ga", 0.8333, 1.0, 0.1598], ["Ga", 0.6667, 0.1667, 0.1598], ["Ga", 0.8333, 0.5, 0.1598], ["Ga", 0.0, 0.8333, 0.1598], ["Ga", 1.0, 0.3333, 0.1598], ["N", 0.0, 0.5, 0.1729], ["N", 0.1667, 0.8333, 0.1729], ["N", 0.0, 0.0, 0.1729], ["N", 0.1667, 0.3333, 0.1729], ["N", 0.3333, 0.6667, 0.1729], ["N", 0.3333, 0.1667, 0.1729], ["N", 0.5, 0.5, 0.1729], ["N", 0.6667, 0.8333, 0.1729], ["N", 0.5, 0.0, 0.1729], ["N", 0.6667, 0.3333, 0.1729], ["N", 0.8333, 0.6667, 0.1729], ["N", 0.8333, 0.1667, 0.1729], ["Ga", 0.0, 0.5, 0.213], ["Ga", 0.1667, 0.8333, 0.213], ["Ga", 0.0, 0.0, 0.213], ["Ga", 0.1667, 0.3333, 0.213], ["Ga", 0.3333, 0.6667, 0.213], ["Ga", 0.3333, 0.1667, 0.213], ["Ga", 0.5, 0.5, 0.213], ["Ga", 0.6667, 0.8333, 0.213], ["Ga", 0.5, 0.0, 0.213], ["Ga", 0.6667, 0.3333, 0.213], ["Ga", 0.8333, 0.6667, 0.213], ["Ga", 0.8333, 0.1667, 0.213], ["N", 0.1667, 0.6667, 0.2262], ["N", 0.3333, 1.0, 0.2262], ["N", 0.1667, 0.1667, 0.2262], ["N", 0.3333, 0.5, 0.2262], ["N", 0.5, 0.8333, 0.2262], ["N", 0.5, 0.3333, 0.2262], ["N", 0.6667, 0.6667, 0.2262], ["N", 0.8333, 1.0, 0.2262], ["N", 0.6667, 0.1667, 0.2262], ["N", 0.8333, 0.5, 0.2262], ["N", 0.0, 0.8333, 0.2262], ["N", 1.0, 0.3333, 0.2262], ["H", 0.3333, 1.0, 0.2471], ["H", 0.1667, 0.1667, 0.2471], ["H", 0.3333, 0.5, 0.2471], ["H", 0.5, 0.8333, 0.2471], ["H", 0.6667, 0.6667, 0.2471], ["H", 0.6667, 0.1667, 0.2471], ["H", 0.8333, 0.5, 0.2471], ["H", 0.0, 0.8333, 0.2471], ["H", 1.0, 0.3333, 0.2471], ["O", 0.6694, 0.3226, 0.6108], ["Si", 0.0926, 0.6027, 0.7841], ["O", 0.1511, 0.7457, 0.8013], ["O", 0.9915, 0.4588, 0.6093], ["O", 0.5032, 0.5014, 0.9632], ["O", 0.1309, 0.3056, 0.9604], ["O", 0.831, 0.6854, 0.6123], ["Nb", 0.5715, 0.2906, 0.9353], ["O", 0.4757, 0.6033, 0.7649], ["Si", 0.6635, 0.1826, 0.6221], ["O", 0.5055, 0.8519, 0.7913], ["O", 0.6407, 0.7981, 0.9619], ["Nb", 0.4843, 0.9018, 0.8413], ["O", 0.6043, 0.3159, 0.7], ["O", 0.4734, 0.9916, 0.9613], ["O", 0.2191, 0.5629, 0.7875], ["O", 0.941, 0.0398, 0.8429], ["Nb", 0.3075, 0.9702, 0.9397], ["O", 0.0754, 0.9209, 0.8197], ["Si", 0.4737, 0.4911, 0.743], ["O", 0.2925, 0.179, 0.6113], ["O", 0.0184, 0.257, 0.7057], ["O", 0.0092, 0.9071, 0.7127], ["Nb", 0.24, 0.9475, 0.8004], ["O", 0.9848, 0.3293, 0.9191], ["Nb", 0.2515, 0.1635, 0.7565], ["O", 0.4324, 0.1436, 0.9074], ["O", 0.7944, 0.6673, 0.9629], ["O", 0.7913, 0.1598, 0.6126], ["O", 0.8803, 0.9756, 0.6676], ["O", 0.4718, 0.8664, 0.7032], ["Nb", 0.6453, 0.64, 0.941], ["O", 0.3599, 0.7062, 0.611], ["O", 0.9421, 0.071, 0.916], ["O", 0.1796, 0.0228, 0.9187], ["O", 0.3334, 0.8289, 0.6569], ["O", 0.6467, 0.1545, 0.79], ["O", 0.6821, 0.8272, 0.6137], ["O", 0.0834, 0.6516, 0.753], ["O", 0.3399, 0.8465, 0.9197], ["O", 0.3532, 0.4647, 0.7199], ["Si", 0.5394, 0.2178, 0.6731], ["Nb", 0.4829, 0.8109, 0.9365], ["O", 0.9417, 0.8244, 0.8665], ["O", 0.509, 0.6827, 0.9183], ["O", 0.6965, 0.8519, 0.7159], ["Si", 0.7793, 0.7454, 0.8761], ["O", 0.6176, 0.9987, 0.7472], ["Nb", 0.8004, 0.1553, 0.9141], ["O", 0.7433, 0.3868, 0.7544], ["O", 0.6769, 0.3493, 0.966], ["O", 0.4919, 0.9247, 0.876], ["O", 0.4243, 0.3377, 0.7562], ["O", 0.1769, 0.0688, 0.8634], ["Nb", 0.2082, 0.2968, 0.7049], ["Si", 0.6255, 0.9498, 0.7165], ["O", 0.1729, 0.361, 0.6154], ["O", 0.4428, 0.3213, 0.8578], ["Si", 0.542, 0.0006, 0.7751], ["Nb", 0.3468, 0.3263, 0.6334], ["O", 0.5169, 0.0455, 0.6135], ["Nb", 0.8386, 0.8479, 0.6938], ["O", 0.1388, 0.2303, 0.7531], ["O", 0.2443, 0.3237, 0.6681], ["O", 0.8592, 0.2055, 0.9615], ["O", 0.0347, 0.0211, 0.9647], ["O", 0.696, 0.6074, 0.8554], ["O", 0.1719, 0.5716, 0.6471], ["Nb", 0.7423, 0.462, 0.7218], ["O", 0.5882, 0.4436, 0.9193], ["O", 0.4693, 0.475, 0.6133], ["O", 0.1678, 0.7839, 0.6147], ["O", 0.7248, 0.0902, 0.6993], ["O", 0.6596, 0.9856, 0.9262], ["O", 0.783, 0.7116, 0.6676], ["O", 0.9792, 0.9743, 0.6135], ["O", 0.7205, 0.8508, 0.8693], ["O", 0.6807, 0.9944, 0.8323], ["O", 0.276, 0.1358, 0.7941], ["Nb", 0.8281, 0.8279, 0.6309], ["O", 0.8968, 0.6486, 0.7186], ["O", 0.0344, 0.4893, 0.9648], ["O", 0.9755, 0.3117, 0.653], ["O", 0.8702, 0.4058, 0.7005], ["O", 0.392, 0.7063, 0.8344], ["Si", 0.0804, 0.4265, 0.6303], ["O", 0.9415, 0.474, 0.795], ["Nb", 0.1, 0.1284, 0.9341], ["Si", 0.2554, 0.7251, 0.6311], ["O", 0.469, 0.5308, 0.8176], ["O", 0.7619, 0.705, 0.9076], ["O", 0.3801, 0.171, 0.9594], ["O", 0.6243, 0.5429, 0.7289], ["O", 0.1455, 0.9353, 0.7584], ["Nb", 0.7392, 0.3547, 0.7967], ["O", 0.1759, 0.8583, 0.964], ["O", 0.6911, 0.3532, 0.8335], ["O", 0.8092, 0.1275, 0.8763], ["O", 0.4275, 0.0642, 0.6839], ["O", 0.222, 0.8335, 0.7051], ["Si", 0.0078, 0.3466, 0.9516], ["O", 0.6408, 0.4554, 0.7953], ["O", 0.3702, 0.9793, 0.8282], ["O", 0.2548, 0.2798, 0.9075], ["O", 0.6684, 0.21, 0.6569], ["O", 0.3912, 0.9879, 0.7719], ["O", 0.2581, 0.1666, 0.7142], ["Nb", 0.0813, 0.7961, 0.7299], ["Si", 0.791, 0.0055, 0.8554], ["Nb", 0.5786, 0.4567, 0.8336], ["O", 0.3596, 0.6979, 0.9633], ["Nb", 0.3213, 0.194, 0.886], ["O", 0.4666, 0.2867, 0.6554], ["Si", 0.0316, 0.9621, 0.8478], ["Nb", 0.4088, 0.6463, 0.798], ["O", 0.7006, 0.2516, 0.9163], ["Si", 0.3651, 0.8983, 0.6861], ["Nb", 0.8739, 0.2593, 0.6852]]}, "definitions": "The barrier for holes is the channel's valence edge less the insulator's, and that for electrons is the insulator's conduction edge less the channel's. By our own rule, the glass's valence edge passes over one filled level for every 20 anions, which in oxides usually puts it 0.2 to 0.7 eV under the highest, and with nitrogen can put it further. Its conduction edge passes over up to as many empty levels that are spread over fewer than ten atoms.", "run_times": ["r²SCAN and HSE06 on the channel's crystal (4 atoms): 11 s on 16 vCPUs (Intel Xeon).", "melt, quench and vibrations of the glass with PET-MAD, 6 runs (99 atoms): 994 to 1,351 s each on 4 vCPUs (Intel Xeon).", "r²SCAN relaxation of the glass in the DFT code, 6 runs (99 atoms): 236 to 1,451 s each on 16 vCPUs (AMD EPYC, Intel Xeon).", "levels of the glass in the DFT code, once with HSE06 and twice with dielectric-dependent PBE0, 6 runs (99 atoms): 234 to 504 s each on 16 vCPUs (AMD EPYC, Intel Xeon).", "melt and quench of the insulator on the channel with PET-MAD, 10 runs (286 atoms): 634 to 1,940 s each on 16 vCPUs (AMD EPYC, Intel Xeon).", "r²SCAN relaxation of the stack in the DFT code, 10 runs (376 atoms): 416 to 824 s each on 16 vCPUs (AMD EPYC, Intel Xeon)."]}